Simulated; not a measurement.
{"formula": "YPtP", "space_group": "P6_3/mmc", "property": "relaxed structure and formation energy", "method": {"name": "r²SCAN", "program": "our DFT code", "known_error": "On compounds other than oxides and halides in our tests, it missed measured formation enthalpies by 0.06 eV per atom and volumes by 1.6% on average. Its competing phases and elements may have used any of our builds. Put on one zero, their energies agreed within 0.13 meV per atom in nine of ten, but about one magnetic run in fifty ended in another state."}, "notes": ["A learned potential took the relaxation's first steps, and DFT finished it. No distortion of lower symmetry was looked for, except any that an order of spins or orbitals brings, so the crystal may be unstable against one.", "The values with spin–orbit coupling rest on a further run, with no atom moved. All the others leave it out. In our tests on six compounds, our DFT code and VASP differed by 0.01 eV per atom on average in the coupling's effect on the formation energy.", "The hull is built from a list of measured and predicted phases of these elements, in the same method. Most of those were relaxed by a learned potential and then loosely by DFT, which in a few left the potential's cell as it was.", "In our tests the cohesive energies of 22 transition metals missed by 0.4 eV per atom on average, and a compound carries its elements' errors in proportion.", "The states at the Fermi level are averaged over about 0.1 eV.", "A label such as Y1 counts that element's sites, in the structure's order.", "The formation energy is relative to hcp Y (ferromagnetic in r²SCAN, unlike the real metal; the moments lower that metal by about 40 meV per Y atom), fcc Pt and black P (measured enthalpies usually start from red P or else from white P, which lies higher)."], "caution": "Some of these results are doubtful; see the notes after them.", "structure": {"cell": {"a": 4.111, "c": 15.559}, "sites": [["Y", "2a", 0, 0, 0], ["Y", "2b", 0, 0, 0.25], ["Pt", "4f", "1/3", "2/3", 0.1294], ["P", "4f", "1/3", "2/3", 0.6208]], "relaxed_in": "r²SCAN", "before_relaxation": {"source": "a calculated one from the Alexandria database", "space_group": "P6_3/mmc", "cell": {"a": 4.137, "c": 15.546}, "sites": [["Y", "2a", 0, 0, 0], ["Y", "2b", 0, 0, 0.25], ["Pt", "4f", "1/3", "2/3", 0.13], ["P", "4f", "1/3", "2/3", 0.6202]]}}, "values": {"formation_energy_eV_per_atom": -1.518, "energy_above_hull_meV_per_atom": 0, "cohesive_energy_eV_per_atom": 5.91, "band_gap_eV": 0.0, "states_at_fermi_level_per_eV_per_atom": 0.32, "unenhanced_sommerfeld_coefficient_mJ_per_K2_per_mol_of_atoms": 0.75, "density_g_per_cm3": 9.19, "volume_Å3_per_atom": 18.97, "magnetic_order": "none", "formation_energy_with_spin_orbit_eV_per_atom": -1.505, "band_gap_with_spin_orbit_eV": 0.0, "states_at_fermi_level_with_spin_orbit_per_eV_per_atom": 0.32, "dimensions_of_bonding": 3, "is_polar": false, "nearest_neighbours_Å": {"Pt–P": 2.38, "Y–P": 3.03, "Y–Pt": 3.03}, "neighbours": {"Y1": "6 P at 3.03 Å and 6 Pt at 3.11 Å [YP₆ octahedron, angles 86 to 94°]", "Y2": "6 Pt at 3.03 Å and 6 P at 3.11 Å [YP₆ trigonal prism]", "Pt": "3 P at 2.38 Å and 6 Y (3 at 3.03 and 3 at 3.11 Å) [PtP₃ trigonal plane]", "P": "3 Pt at 2.38 Å and 6 Y (3 at 3.03 and 3 at 3.11 Å)"}, "shortest_distances_of_other_pairs_Å": {"Pt–Pt": 3.75, "Y–Y": 3.89}, "lowest_mixture_of_other_formulas": [{"formula": "YPt3P", "space_group": "P4mm", "share_of_atoms": 0.556, "formation_energy_eV_per_atom": -1.109, "structure_is_by_analogy": true}, {"formula": "YP", "space_group": "Fm-3m", "share_of_atoms": 0.444, "formation_energy_eV_per_atom": -1.872, "structure_is_from": "the Materials Project"}], "energy_above_that_mixture_meV_per_atom": -70}, "notes_on_the_results": {"notes": ["Through its 6 P, each Y shares faces with 2 Y, edges with 6 Y and 6 Pt, and corners with 12 Y (Y–P–Y 134°) and 6 Pt. Through its 3 P, Pt shares edges with 6 Y, and corners with 6 Y and 6 Pt (Pt–P–Pt 120°).", "Another structure of this formula, one from the Materials Project in space group P-6m2, lies 1 meV per atom below the crystal, which counts as a tie, and has nearly the same volume.", "The relaxed crystal is itself among the listed phases, one built by analogy with a form of YPtAs.", "No lower state came from starting with parallel spins."]}, "run_times": {"relaxation_and_ground_state": ["The learned potential PET-MAD, first guess at the structure, which DFT may not use (12 atoms): 14 s on 4 vCPUs (AMD EPYC).", "Our DFT code, r²SCAN single point, 5 runs (12 atoms): from 10 s (243 k-points, light settings) to 24 s (576 k-points) on 4 vCPUs (AMD EPYC), summing to 82 s.", "Our DFT code, r²SCAN relaxation, 2 runs (12 atoms, 5 steps): 10 s (243 k-points) and 14 s (576 k-points) on 16 vCPUs (AMD EPYC).", "Our DFT code, r²SCAN single point with band energies (12 atoms, 300 k-points, bands at 108 k-points): 10 s on 16 vCPUs (AMD EPYC).", "Our DFT code, r²SCAN single point with density of states (12 atoms, 98 k-points, 784-point k-mesh for the density of states): 20 s on 4 vCPUs (AMD EPYC).", "Our DFT code, r²SCAN+SOC single point with density of states (12 atoms, 98 k-points, 784-point k-mesh for the density of states): 21 s on 16 vCPUs (AMD EPYC).", "Together these used 22 vCPU-minutes."]}}